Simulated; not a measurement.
{"formula": "GeNb2O6", "space_group": "Cc", "property": "point defect", "of": {"defect": "Ti on Nb's site", "site": ["Nb", "4a", 0.1627, 0.2457, 0.3805]}, "method": {"name": "HSE06 supercell at one k-point, with the atoms held where r²SCAN left them after a search in PBEsol, and corrected for its size", "program": "VASP 6.6.1, with our DFT code for the band gap and the permittivities, and pydefect 0.10.1 for the correction", "known_error": "Only two deep acceptors' levels were checked, which were 0.06 and 0.13 eV deeper than measured; it binds localised holes less deeply than our study in r²SCAN, by up to 2 eV in the widest gaps."}, "notes": ["VASP then ran HSE06 on four of the defect's structures and on the perfect cell, with the atoms held. Those are the states that were stable in r²SCAN or might become so, with any other spin that lay lowest in PBEsol but that neither of the two could hold, and the hybrid hasn't tested any other charge. The valence-band top is the perfect cell's highest level, moved by r²SCAN's step from its k-point to the true top, and the gap of 2.7 eV is HSE06's by our DFT code.", "Where Ti has a partly filled d or f shell, its levels are less sure, since its structures and spins come from semilocal functionals, and a hybrid too can misplace such a shell.", "This Ti has no valence electron left to give once the defect's charge is −1, so at +1 the further holes are on the host's atoms. Only the nearest neighbours are listed, so longer bonds may be left out.", "In such a compound of Nb, HSE06's gap may be too wide as well as too narrow, and the levels' depths err with it.", "The remaining notes are on the crystal's structure and ground state.", "The gap in r²SCAN is typically 20 to 30% too narrow, by our tests."], "caution": "Some of these results are doubtful; see the notes after them.", "values": {"host_band_gap_eV": 2.69, "stable_charges": [1, -1], "further_charges_may_be_stable": true, "transition_levels": [{"charges": "+1/-1", "above_valence_band_eV": 0.66, "below_conduction_band_eV": 2.03}]}, "structure": {"cell": {"a": 16.862, "b": 4.876, "c": 5.574, "beta": 89.99}, "sites": [["Ge", "4a", 0, 0.1895, 0], ["Nb", "4a", 0.1627, 0.2457, 0.3805], ["Nb", "4a", 0.3255, 0.2567, 0.0232], ["O", "4a", 0.0599, 0.077, 0.2946], ["O", "4a", 0.1321, 0.4588, 0.6309], ["O", "4a", 0.2083, 0.0612, 0.0457], ["O", "4a", 0.2713, 0.4371, 0.3423], ["O", "4a", 0.3483, 0.0415, 0.7598], ["O", "4a", 0.4213, 0.4253, 0.0756]], "relaxed_in": "r²SCAN", "starting_structure": "a guess, made by putting other elements into another crystal's structure, and relaxing or resizing it with learned potentials"}, "ground_state": {"method": "r²SCAN", "program": "our DFT code", "energy_above_hull_meV_per_atom": 17, "magnetic_order": "none"}, "notes_on_the_results": {"notes": ["Charges from +1 to −1 were calculated, in a supercell of 72 atoms whose images lie 10.4 Å apart. There, at one mean-value k-point, away from Γ, VASP relaxed ten defect structures with PBEsol, and then, with r²SCAN, the best at each charge that the defect held. A relaxation stops, often at its first step in the second functional, once it is predicted to gain under 4 meV more in the first or 8 meV in the second, and that gain is counted. One that runs out of steps may have up to 50 meV left. The size correction (after Kumagai and Oba) uses a static permittivity of 20 to 47 by axis. Of two sites it is on the one that is lowest at a charge of −1, by 0.05 eV in PBEsol. Its other charges were started only there, and on another site its levels may differ.", "As the Fermi level rises through the gap, the defect's charge goes from +1 to −1. (+1/−1) lies 0.66 eV above the valence-band top and 2.03 eV below the conduction-band bottom. It takes more than one electron at once, but there the charge 0 lies 0.01 eV higher, so near that a negative U isn't shown.", "Counting from the valence-band top, the study from r²SCAN's energies, in the same gap, has (+1/0) unsettled at 0.45 eV; (0/−1) at 0.74 eV. That study's energy at a charge of 0 isn't plain r²SCAN's, whose self-interaction tends to spread a carrier. The trapped hole's energy is taken from its orbital, as calculated in the same structure without that carrier.", "At a charge of −1, it has 6 O at 1.80 to 2.19 Å, where Nb had 6 O at 1.81 to 2.21 Å. At a charge of +1, it has 6 O at 1.79 to 2.21 Å, where Nb had 6 O at 1.81 to 2.21 Å, and one Ge atom has moved 0.7 Å off its site.", "At a charge of 0, HSE06 leaves a force of 0.9 eV/Å, net of any in the perfect cell, on an atom of a localised state that misses being stable by 0.01 eV, so that state might gain up to some tenths of an eV by relaxing. With self-interaction taken out, the study in r²SCAN traps a hole 0.74 eV from the valence-band top, at a charge of 0. Methods can differ by half an eV or more on such a carrier, even on one structure."]}, "run_times": {"this_property": ["Our DFT code, r²SCAN single point (18 atoms, 36 k-points): 14 s on 4 vCPUs (Intel Xeon).", "Our DFT code, HSE06 single point with band energies (18 atoms, 36 k-points, bands at 2 k-points): 46 s on 16 vCPUs (AMD EPYC).", "Our DFT code, r²SCAN single point with band energies (18 atoms, 100 k-points, bands at 4 k-points): 39 s on 4 vCPUs (Intel Xeon).", "Our DFT code, r²SCAN DFPT Γ-point phonons, permittivity and Born charges with their ground state (18 atoms, 72 k-points, further k-points of its own for the field's response): 89 s on 16 vCPUs (AMD EPYC).", "pydefect, finite-size charge corrections, 21 runs: 1 to 3 s each on 4 vCPUs (AMD EPYC), summing to 49 s.", "Its runs, timed or not, include those on the perfect crystal, and the semilocal search for the defect's structures."]}}